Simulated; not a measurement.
{"formula": "CaMg2Au2Al2", "space_group": "R-3m", "property": "Bader charges", "method": {"name": "r²SCAN, with Bader's analysis of the density", "program": "our DFT code", "known_error": "In our tests on over 100 crystals, our DFT code's and VASP's mean charges of an element differed by 0.01 e in the median, and by about 0.3 e at most, in perchlorates, where our DFT code's match a calculation with all the electrons."}, "notes": ["A Bader charge is not an oxidation state: in a salt it's usually smaller, and in an alloy it also counts how the atoms share the space.", "Our own script averages the atoms' charges, and gives any maximum of the density on a bond between two like atoms of a non-metal or metalloid to those atoms.", "Electrons between the atoms, as in an electride, count as an atom's unless the density has a maximum there.", "The values leave out spin–orbit coupling."], "structure": {"cell": {"a": 4.456, "c": 25.235}, "sites": [["Ca", "3a", 0, 0, 0], ["Mg", "6c", 0, 0, 0.1348], ["Au", "6c", 0, 0, 0.247], ["Al", "6c", 0, 0, 0.4144]], "relaxed_in": "r²SCAN", "starting_structure": "a calculated one from the Alexandria database"}, "values": {"mean_charges_e": {"Ca": 1.42, "Mg": 1.53, "Au": -3.38, "Al": 1.13}, "mean_basin_volumes_Å3": {"Ca": 14.6, "Mg": 6.7, "Au": 43.6, "Al": 14.7}}, "ground_state": {"method": "r²SCAN", "program": "our DFT code", "energy_above_hull_meV_per_atom": 27, "magnetic_order": "none"}, "run_times": {"this_property": ["Our DFT code, r²SCAN single point with Bader charges (7 atoms, 722 k-points): 16 s on 4 vCPUs (AMD EPYC)."]}}